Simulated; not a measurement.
{"formula": "LiScSiO4", "space_group": "Pnma", "property": "lattice thermal conductivity", "of": {"temperature_K": 600}, "method": {"name": "the phonons' Boltzmann equation with three-phonon, four-phonon and isotope scattering, and wave-like tunnelling between branches, on forces from r²SCAN", "program": "The DFT code, phono3py 4.13 and FourPhonon 1.3, with our own scripts for the force constants", "known_error": "In our tests near 300 K, some in PBEsol, crystals that were too anharmonic for this method or had imaginary modes came out at 0.3 to 4 times the measured value."}, "notes": ["An element's sites are numbered in the order in which the structure lists them.", "Wavevectors q are in the reciprocal axes of the conventional cell.", "The remaining notes are on the crystal's structure and ground state.", "The gap in r²SCAN is typically 20 to 30% too narrow, by our tests."], "caution": "Some of these results are doubtful; see the notes after them.", "structure": {"cell": {"a": 10.414, "b": 5.97, "c": 4.807}, "sites": [["Li", "4a", 0, 0, 0], ["Sc", "4c", 0.2256, 0.25, 0.4924], ["Si", "4c", 0.4094, 0.25, 0.9314], ["O", "4c", 0.0528, 0.25, 0.699], ["O", "4c", 0.4004, 0.25, 0.2646], ["O", "8d", 0.1679, 0.5393, 0.2824]], "relaxed_in": "r²SCAN", "starting_structure": "a measured one from the Crystallography Open Database"}, "values": {"conductivity_W_per_m_K": null}, "ground_state": {"method": "r²SCAN", "program": "dft", "energy_above_hull_meV_per_atom": 0, "magnetic_order": "none"}, "notes_on_the_results": {"notes": ["The conductivity isn't settled, since at 600 K the calculated widths of its phonons are on average 8.7% of their frequencies, and we trust this perturbation theory only up to 8%. Without four-phonon scattering, whose calculated rates are unsure once they are so high, the mean width would be 4.4%. The fitted force constants give no imaginary phonon.", "The solution itself came to 2.75 W/(m K), as a mean over directions. That and the figures below may be far off, and count as no values. In our tests, crystals that were too anharmonic mostly came out at 0.4 to 0.9 times their measured conductivities, but CuI at 4 times. The force constants were fitted to the forces in 50 randomly displaced supercells, with Born charges found by perturbation theory with r²SCAN.", "By direction, the solution came to 2.48 W/(m K) along a, 3.04 along b and 2.73 along c.", "The heat capacity is 3.45 MJ/(m³ K). In displacements as large as classical thermal motion's, the cubic forces are 20% of the harmonic ones. The strongest bonds set that figure, which says little of a loosely held atom. Over all the modes, most of which carry little heat, the phonons' widths are on average 8.7% of their frequencies, and would be 4.4% without four-phonon scattering. Four-phonon collisions make 17% of the scattering of those that carry the heat.", "Half of the heat is carried by phonons below 83 cm⁻¹, and nine tenths below 444, in a spectrum that reaches 1081 and whose widest gap runs from 664 to 809. Half is carried by free paths of over 9.8 nm, in modes that hold 0.58% of the heat capacity. Half is carried by phonons that are faster than 4.2 km/s, and half by those that live longer than 2.3 ps. These medians follow whichever modes still carry the heat, so more scattering can raise them.", "By frequency, in steps of 100 cm⁻¹ from zero, the shares of the heat are 59, 25, 3, 2, 2, 1, 1, 0 and 2%, with 4% above 900. By branch, counted from the lowest at each wavevector, the first 6 carry 19, 39, 13, 6, 4 and 1%, and the other 78 together 18%.", "These are the 8 modes with the largest shares of the heat on this mesh of 189 wavevectors, each with its number of equivalent wavevectors, its frequency, speed and lifetime, and their joint share: branch 2 at q = (0, 1/7, 1/9), ×4, 55 cm⁻¹, 4.9 km/s, 14 ps, 7.6%; branch 2 at q = (1/3, 0, 1/9), ×4, 63 cm⁻¹, 4.6 km/s, 7.4 ps, 4.4%; branch 2 at q = (1/3, 1/7, 1/9), ×8, 73 cm⁻¹, 4.5 km/s, 4.0 ps, 3.8%; branch 3 at q = (0, 1/7, 0), ×2, 65 cm⁻¹, 7.8 km/s, 4.5 ps, 3.5%; branch 2 at q = (1/3, 1/7, 0), ×4, 62 cm⁻¹, 4.4 km/s, 6.0 ps, 3.2%; branch 3 at q = (0, 0, 1/9), ×2, 63 cm⁻¹, 7.9 km/s, 4.0 ps, 3.0%; branch 2 at q = (0, 1/7, 0), ×2, 38 cm⁻¹, 4.7 km/s, 11 ps, 2.9%; branch 1 at q = (1/3, 1/7, 1/9), ×8, 70 cm⁻¹, 4.4 km/s, 3.3 ps, 2.9%. The modes nearest Γ also stand for the longer waves that the mesh misses, so their shares, and those of the lowest frequencies, depend on the mesh. The four-phonon rates are sampled at random, so the lifetime and share of a mode that is scattered mostly that way can be far off.", "It would be 19% higher without four-phonon scattering, 1% higher with one isotope of each element, and the same by relaxation times. Tunnelling between modes gives 32% of it, or 0.88 W/(m K), which is left out of the shares of the heat above. Our own correction for the longest sound waves, which phono3py's mesh samples poorly, gives 11% of the conductivity. In grains of 100 nm, whose walls scatter every phonon, it is 2.46 W/(m K), or 89% as much. That includes 0.88 W/(m K) of tunnelling, which was calculated again with the walls' scattering added to the modes' widths. Of the heat in those grains, tunnelling aside, half is carried below 94 cm⁻¹ and nine tenths below 508, and the lowest three branches carry 67%. With tunnelling, the conductivity within such a grain is 2.29 W/(m K) along a, 2.68 along b and 2.41 along c. Tunnelling isn't calculated again for the mean values without four-phonon scattering and with one isotope of each element, but is held at 0.88 W/(m K).", "By the fitted force constants, the lowest optical mode at Γ is 110 cm⁻¹, moving the atoms mostly along c, with 44% of its kinetic energy on O (31% on O3 and 10% on O2), 41% on Sc and 16% on Si; and the lowest mode of the waves that double the cell, at q = (1/2, 0, 0), is 68 cm⁻¹, moving the atoms mostly along c, with 43% of its kinetic energy on O (24% on O3 and 11% on O2), 35% on Sc and 18% on Si. A mode can be low because its atoms are heavy, so these shares needn't show which atom is held most loosely.", "At 600 K its phonons are strongly damped. Heat then also shifts their frequencies, which is left out, and can change the value by a third or more.", "A separate calculation of its harmonic spectrum, by frozen waves, found no imaginary mode at its own wavevectors."]}, "run_times": {"this_property": ["Drawing of randomly displaced supercells: 3 s on 4 vCPUs (AMD EPYC).", "r²SCAN single point, 54 runs: from 8 s (112 atoms, 2 k-points) to 26 s (140 atoms, 6 k-points) on 16 vCPUs, summing to 13 min.", "r²SCAN DFPT permittivity and Born charges with their ground state (28 atoms, 36 k-points, further k-points of its own for the field's response): 11 s on 16 vCPUs (AMD EPYC).", "phono3py and FourPhonon, phonon Boltzmann transport with three-phonon scattering and randomly sampled four-phonon processes, after a fit of force constants to given forces (28 atoms, 189 three-phonon q-points): 5.9 min on 16 vCPUs (AMD EPYC).", "Together these used 5.1 vCPU-hours."]}}